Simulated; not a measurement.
{"formula": "Ho7PtI12", "space_group": "R-3", "property": "electric field gradients and quadrupole couplings", "method": {"name": "r²SCAN+rVV10", "program": "our DFT code", "known_error": "In our tests on 74 crystals, none a known magnet or with a U, 83 quadrupole couplings lay typically 10% from the measured ones, but small ones can be far off, and in four salts with nearly degenerate d orbitals Fe's Mössbauer splittings were mostly 1.6 to 3 times too large."}, "notes": ["The gradients are for atoms at rest. Vzz is the tensor's principal value of largest size. A coupling is the size of eQVzz/h, for the isotope's tabulated quadrupole moment Q (Stone, IAEA, INDC(NDS)-0833, 2021). A site's number counts its element's sites in the structure's order.", "Spin–orbit coupling is left out, which can move the gradients at and beside Pt and I. In our tests it moved some heavy elements' by next to nothing, and Bi's in Bi₂Se₃ by over half.", "The gradients are those of the magnetic state, whose order, uneven filling of the orbitals or slight distortion can give a site a gradient or an asymmetry that the structure's symmetry forbids. Where it makes a site's atoms differ, the largest is given. An NQR line leaves out the hyperfine field of that order, which would split it.", "Any hyperfine field from the 4f moments of Ho is left out.", "The remaining notes are on the crystal's structure and ground state.", "Ho is calculated as trivalent, with its 4f electrons held in the core, so their moment and levels are left out. Its PAW file is pslibrary's, regenerated with an added f projector that was set by agreement with VASP.", "The ground state's values with spin–orbit coupling are our DFT code's without it, plus the changes that VASP finds in r²SCAN, since our DFT code can't add it with our PAW files that hold 4f electrons in the core.", "r²SCAN+rVV10 can choose the wrong magnetic order, or give one to a crystal that really has none."], "caution": "Some of these results are doubtful; see the notes after them.", "values": {"sites": {"Ho1": {"Vzz_1e21_V_per_m2": null}, "Ho2": {"Vzz_1e21_V_per_m2": null}, "Pt": {"Vzz_1e21_V_per_m2": null}, "I1": {"Vzz_1e21_V_per_m2": -17.8, "asymmetry": 0.95, "Vzz_axis": "at 89° to its shortest bond (to Ho)", "isotope": "127I", "quadrupole_coupling_size_MHz": 297, "highest_NQR_line_MHz": 79.1}, "I2": {"Vzz_1e21_V_per_m2": 4.04, "asymmetry": 0.41, "Vzz_axis": "towards a neighbouring Ho", "isotope": "127I", "quadrupole_coupling_size_MHz": 67.2, "highest_NQR_line_MHz": 19.5}}}, "structure": {"cell": {"a": 15.391, "c": 10.447}, "sites": [["Ho", "3a", 0, 0, 0], ["Ho", "18f", 0.0446, 0.1593, 0.3516], ["Pt", "3b", 0, 0, 0.5], ["I", "18f", 0.0184, 0.5865, 0.161], ["I", "18f", 0.0524, 0.1858, 0.8417]], "relaxed_in": "r²SCAN+rVV10", "starting_structure": "a calculated one from the Materials Project"}, "ground_state": {"method": "r²SCAN+rVV10", "program": "our DFT code", "energy_above_hull_meV_per_atom": 7, "magnetic_order_without_4f_moments": "antiferromagnetic"}, "notes_on_the_results": {"notes": ["In 10²¹ V/m², Vzz comes out as −2.8 (asymmetry 0.05) at Ho1 and −14.3 (asymmetry 0.38) at Ho2. That isn't given as a value, since the 4f electrons are frozen as a round shell, which leaves out their own gradient.", "In 10²¹ V/m², Vzz comes out as −1.38 (asymmetry 0.05) at Pt. That isn't given as a value, since it's what is left of large parts that cancel, on which our codes have disagreed.", "By Löwdin's projections, I1's p orbital along the axis of Vzz holds 1.87 electrons, and the two across it 1.74 each on average; I2's p orbital along the axis of Vzz holds 1.73 electrons, and the two across it 1.76 each on average. These counts move charge from anions to cations, so they compare only between sites with like neighbours, and to about 0.03 electron. In our tests an imbalance of under 0.2 electron followed the gradient poorly.", "Where the asymmetry is near 1, Vzz's sign and axis say little.", "The remaining notes are on the crystal's structure and ground state.", "The spins lie 9.5 Å or more apart and hardly couple, so they would be paramagnetic at all but the lowest temperatures.", "The ground state's band edges weren't searched for again with spin–orbit coupling, so its gap with that may be too wide.", "In r²SCAN+rVV10, a gap as narrow as this crystal's is often half the real one, or less."]}, "run_times": {"this_property": ["Our DFT code, r²SCAN+rVV10 single point with electric field gradients (40 atoms, 32 k-points, spin-polarised): 3.4 min on 16 vCPUs (AMD EPYC).", "Our DFT code, r²SCAN+rVV10 single point (40 atoms, 32 k-points, spin-polarised): 5.0 min on 16 vCPUs (AMD EPYC).", "Together these used 2.2 vCPU-hours."]}}